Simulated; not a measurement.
{"title": "Electromigration: the electrons' wind on dissolved Sn as it jumps into a vacancy of Ru", "method": "Plane-wave PAW DFT, at 570 eV with a Fermi–Dirac smearing of 0.1 eV and no spin–orbit coupling, in a cell of 72 sites at the cold lattice. r²SCAN relaxed this named jump's ends, from shaken starts, and its path, by a nudged elastic band of five images, and searched its start and top for lower electronic states. Other routes through the crystal weren't searched here. On a spline through that band, and with no further relaxation, 9 images (half of them by symmetry) gave self-consistent Hamiltonians on 6×6×6 k-points, which the program projected on s, p and d orbitals on 2×2×2. The highest energy is that of a parabola through the top three. The wind is from our own script, and not from that program. It sets each Hamiltonian into the infinite crystal, solves for the scattered waves at the Fermi level (broadened by 0.06 eV) to all orders, fills them as a current would with one relaxation time for all, and sums their work on the atom and its yielding neighbours. Between images it interpolates the Hamiltonians by a cubic, and takes more points of that wherever the force peaks. PBEsol, RPBE and LAK take the same path, scaled to each one's own volume of the crystal, and start from the same spin state. This is a jump in the bulk, whereas atoms in a thin line mostly move along its boundaries and faces. LAK's energies aren't given.", "our tests": "From cells of 64 sites to ones of 108 or 125, r²SCAN's K changed by 1 to 11% for the own atoms of Al, Cu and Mo, by 9 µΩ·cm (over half of a value near zero) for Rh's, and by 40% for Ni in NiAl. From about 100 sites to twice as many, it changed by 7% for that jump and by 4% for one of Al in CuAl2. Twice as many images changed it by 2% or less for Mn in Cu and Nb in Al3Nb, by 3 and 12 µΩ·cm (17% and nearly all, of values near zero) for Ir in IrAl and Rh in RhSi, and by 6 to 48% for Co in Cu, Rh, Ir, W and Co2Si, whose electronic state seems to switch on the way. A band of 11 images changed it by at most 5% in five crooked jumps, and twice the broadening raised Mo's by 11%. On unrelaxed jumps in PBEsol, a rough second route through the program's own linear response gave the force at the top within about 15% in Cu and Al and 35% in Mo. The single relaxation time is untested, and matters most where electrons and holes nearly cancel.", "lab check": "This method missed its lab check. Against 14 firmly measured effective charges times resistivities, nearly all in noble or simple metals, the main method had the wrong sign in 1 (sodium, whose cold cell distorted), and erred by a factor of 1.7 on average, with a wrong sign counted as tenfold. Against 14 less certain ones it had the wrong sign in 4, and the factor was 3.3. In transition metals its sign was wrong in 3 of 4. Most measurements include the direct force, and laboratories differ severalfold. We found none for Ru, Mo, Rh, Ir, W or a compound.", "host": {"formula": "Ru", "structure": "hcp", "space group": "P6_3/mmc (194)", "a, b and c in r²SCAN, Å": [2.705, 2.705, 4.264]}, "jump": {"sites": "from the Ru site to another", "length, Å": 2.64, "in units of a, b and c": [0.33, 0.67, 0.5], "its path, in r²SCAN": "With its copies this jump leads through the whole crystal."}, "result": {"about": "K is the current's work over the whole jump, divided by the jump's length, the charge e and the current density. It's negative where the atom is pushed along the electrons' flow, towards the anode, and K over the metal's resistivity is the wind's part of this jump's effective charge Z*. The field's direct force isn't in it. An element's measured Z* combines all the jumps that carry it through the crystal, and a solute's also has the flow of vacancies around it.", "the wind's coefficient K, in µΩ·cm, for a current along the jump": {"r²SCAN": 92, "PBEsol": 92, "RPBE": 94, "LAK": 92}, "K with the Fermi level 0.05 eV lower and higher, in r²SCAN": [93, 90], "direction": "As calculated, with the current along the jump, the wind pushes it against the electrons' flow in each method, and their range is 2% of their mean. K's real sign may be the opposite, since this method often had the wrong sign against the few, uncertain measurements in transition metals.", "K for other currents, over the jump's length in their direction, in r²SCAN": {"along c": 105, "across c": 66}, "the size of its mean force at 10 MA/cm², in r²SCAN, eV/µm": 0.092, "the highest energy over the start, with no current, eV": {"r²SCAN": 0.89, "PBEsol": 0.88, "RPBE": 0.76}, "rates": {"about": "The common logarithm of (kT/h) exp(−E/kT), per second, for this jump once the vacancy is there, with the highest energy as E. The prefactor is assumed, so it may be a power of ten or two off. In our tests, larger cells changed such barriers by up to 7%, or by up to about 2.5 powers of ten at 105 °C.", "105 °C": {"r²SCAN": 1.0, "PBEsol": 1.2, "RPBE": 2.8}, "400 °C": {"r²SCAN": 6.5, "PBEsol": 6.6, "RPBE": 7.5}}}, "along the path, in r²SCAN": {"the atom's progress along the jump at each image, Å": [0.17, 0.43, 0.72, 1.02, 1.32, 1.62, 1.92, 2.21, 2.47], "energy at each image, eV": [0.0, 0.15, 0.47, 0.77, 0.89, 0.77, 0.47, 0.15, 0.0], "K in each stretch between images, µΩ·cm": [143, 121, 90, 70, 70, 89, 121, 144], "its nearest atoms in r²SCAN, Å": {"at the start": ["2 Ru at 2.66", "2 Ru at 2.69", "2 Ru at 2.75", "1 Ru at 2.77", "2 Ru at 2.82", "2 Ru at 2.83"], "at the top": ["4 Ru at 2.51", "4 Ru at 3.00"]}, "the whole defect's resistivity, µΩ·cm per at.%": {"by our script, with Ziman's formula, along the jump": {"at the start": 11.1, "at the middle image": 11.6}, "at the start, as a mean over directions": {"by that formula": 12.6, "by the program's own solver, in r²SCAN": 12.4}}}, "series": ["The electrons' wind on dissolved Sn in conductors for wiring", "The electrons' wind on atoms that jump 2.64 Å into a vacancy of Ru"], "structures, in r²SCAN": {"crystal": {"primitive vectors, Å": [[2.7045, 0.0, 0.0], [-1.3523, 2.3422, 0.0], [0.0, 0.0, 4.2635]], "atoms, Å": ["Ru 0 1.5615 1.0659", "Ru 1.3523 0.7807 3.1976"], "supercell, in primitive vectors": [[2, 4, 0], [-4, -2, 0], [0, 0, 3]]}, "the jump's two sites, Å": [[0.0, 1.5615, 1.0659], [0.0, 3.1229, 3.1976]], "the atom and its nearest at the start, from its first site": ["Sn 0 0.092 0.138", "Ru -1.391 -0.811 2.219", "Ru 1.39 -0.811 2.219", "Ru 1.371 2.401 -0.014", "Ru -1.371 2.401 -0.013", "Ru -2.748 0.019 0.013", "Ru 2.748 0.019 0.013", "Ru 0 1.59 -2.191", "Ru -1.361 -0.784 -2.172", "Ru 1.361 -0.784 -2.172", "Ru 1.366 -2.382 0.001", "Ru -1.366 -2.381 0.001", "Ru 2.697 1.564 2.143", "Ru -2.698 1.564 2.143", "Ru 0 -3.118 2.141", "Ru -2.703 1.566 -2.125", "Ru 2.702 1.566 -2.125", "Ru 0 -3.119 -2.126", "Ru 0 0.022 4.274", "Ru 0 0.003 -4.256"], "the atom and its nearest at the top, from its first site": ["Sn 0 0.781 1.066", "Ru 1.446 2.465 -0.108", "Ru -1.446 -0.904 2.24", "Ru 1.446 -0.904 2.24", "Ru -1.446 2.465 -0.108", "Ru 2.696 1.542 2.143", "Ru -2.696 0.02 -0.011", "Ru -2.696 1.542 2.143", "Ru 2.696 0.02 -0.011", "Ru 0 -0.003 4.285", "Ru 0 1.565 -2.153", "Ru 1.349 -2.336 -0.006", "Ru -1.35 -2.336 -0.006", "Ru -1.35 3.897 2.138", "Ru 1.349 3.898 2.138", "Ru 1.321 2.315 4.259", "Ru -1.321 -0.753 -2.128", "Ru 1.321 -0.753 -2.128", "Ru -1.321 2.315 4.259", "Ru 0 4.689 0.002", "Ru 0 -3.128 2.13"]}, "run_times": ["r²SCAN relaxation of the perfect crystal (2 atoms): 9 s on 8 vCPUs (AMD EPYC).", "r²SCAN relaxations and nudged elastic band in the DFT code (71 atoms): 5,302 s on 16 vCPUs (AMD EPYC).", "r²SCAN single points along a jump, with their models in local orbitals, in the DFT code (71 atoms): 2,419 s on 16 vCPUs (Intel Xeon 6975P-C).", "PBEsol stresses of the perfect crystal, for its volume, in the DFT code (2 atoms): 14 s on 8 vCPUs (AMD EPYC).", "PBEsol single points along a jump, with their models in local orbitals, in the DFT code (71 atoms): 3,915 s on 16 vCPUs (Intel Xeon).", "RPBE stresses of the perfect crystal, for its volume, in the DFT code (2 atoms): 15 s on 8 vCPUs (AMD EPYC).", "RPBE single points along a jump, with their models in local orbitals, in the DFT code (71 atoms): 1,756 s on 16 vCPUs (Intel Xeon).", "LAK stresses of the perfect crystal, for its volume, in the DFT code (2 atoms): 19 s on 8 vCPUs (AMD EPYC).", "LAK single points along a jump, with their models in local orbitals, in the DFT code (71 atoms): 4,663 s on 16 vCPUs (Intel Xeon).", "r²SCAN residual resistivity in the DFT code (71 atoms): 442 s on 16 vCPUs (AMD EPYC)."]}